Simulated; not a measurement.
{"formula": "Mg3Rh3Ga2B", "space_group": "P-62m", "property": "plasma frequency and Fermi velocity", "method": {"name": "r²SCAN", "program": "The DFT code and BoltzTraP2 26.3.1", "known_error": "In our tests on 28 metals, its plasma frequencies missed the measured ones by 13% in the median and were mostly too high, most of all in the magnets Fe and FeSn, at 1.7 and 2.6 times the measured."}, "notes": ["BoltzTraP2 interpolated the bands from 154 irreducible k-points. The sums over the Fermi surface are at 300 K, without spin–orbit coupling. The plasma frequency is Drude's, unscreened. All electrons are taken to have one mean free path λ, which isn't calculated. Correlations that make electrons heavier are left out."], "values": {"plasma_frequency_eV": 2.86, "rms_fermi_velocity_1e5_m_per_s": 4.02, "resistivity_times_mean_free_path_1e-16_ohm_m2": 26.3, "lowest_plasma_frequency_eV": 2.48, "highest_plasma_frequency_eV": 3.51, "resistivity_times_mean_free_path_along_best_axis_1e-16_ohm_m2": 17.8, "resistivity_times_mean_free_path_along_worst_axis_1e-16_ohm_m2": 34.4}, "structure": {"cell": {"a": 6.803, "c": 3.16}, "sites": [["Mg", "3f", 0.3715, 0, 0], ["Rh", "3g", 0.7598, 0, 0.5], ["Ga", "2d", "1/3", "2/3", 0.5], ["B", "1a", 0, 0, 0]], "relaxed_in": "r²SCAN", "starting_structure": "a calculated one from the Alexandria database"}, "ground_state": {"method": "r²SCAN", "program": "dft", "energy_above_hull_meV_per_atom": 66, "magnetic_order": "none"}, "notes_on_the_results": {"notes": ["The plasma frequency is 2.48 eV in the ab plane and 3.51 along c, with a root mean square of 2.86. On their own k-mesh, these sums have 0.27 states per eV and atom at the Fermi level.", "The resistivity times λ is 34.4 × 10⁻¹⁶ Ω m² in the ab plane and 17.8 along c, with a harmonic mean of 26.3."]}, "run_times": {"this_property": ["r²SCAN single point with band energies, 2 runs (9 atoms, 468 k-points): 20 s (bands at 64 k-points) and 31 s (bands at 154 k-points) on 4 vCPUs (AMD EPYC).", "r²SCAN single point with band energies (9 atoms, 468 k-points, bands at 320 k-points): 24 s on 16 vCPUs (AMD EPYC).", "BoltzTraP2, band interpolation and Boltzmann transport, 2 runs (9 atoms, 4 bands): 6 s (64 irreducible k-points) and 6 s (154 irreducible k-points) on 4 vCPUs (AMD EPYC).", "Together these used 11 vCPU-minutes."]}}